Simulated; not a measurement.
{"formula": "CoSn3Te", "space_group": "P2_1", "property": "Bader charges", "method": {"name": "r²SCAN+rVV10, with Bader's analysis of the density", "program": "our DFT code", "known_error": "In our tests on over 100 crystals, our DFT code's and VASP's mean charges of an element differed by 0.01 e in the median, and by about 0.3 e at most, in perchlorates, where our DFT code's match a calculation with all the electrons."}, "notes": ["Sites are numbered by element in the order of the structure's list, and are given only where an element's atoms differ by 0.05 e or more.", "A Bader charge is not an oxidation state: in a salt it's usually smaller, and in an alloy it also counts how the atoms share the space.", "Our own script averages the atoms' charges, and gives any maximum of the density on a bond between two like atoms of a non-metal or metalloid to those atoms.", "Electrons between the atoms, as in an electride, count as an atom's unless the density has a maximum there.", "The values leave out spin–orbit coupling.", "The remaining notes are on the crystal's structure and ground state.", "r²SCAN puts the magnetic metals Cr, Fe and Co too low in energy beside many of their compounds, so this crystal's energy above the hull may be too high."], "caution": "The crystal's structure or ground state is in some doubt; see the notes after the results.", "structure": {"cell": {"a": 6.209, "b": 5.768, "c": 7.068, "beta": 106}, "sites": [["Co", "2a", 0.0122, 0, 0.2547], ["Sn", "2a", 0.1618, 0.6897, 0.5038], ["Sn", "2a", 0.1762, 0.7849, 0.0153], ["Sn", "2a", 0.3295, 0.2745, 0.8969], ["Te", "2a", 0.3382, 0.2796, 0.3246]], "relaxed_in": "r²SCAN+rVV10", "starting_structure": "a calculated one from the Alexandria database"}, "values": {"mean_charges_e": {"Co": -0.45, "Sn": 0.33, "Te": -0.54}, "charges_of_unlike_sites_e": {"Sn1": 0.47, "Sn2": 0.27, "Sn3": 0.26}, "mean_basin_volumes_Å3": {"Co": 14.7, "Sn": 24.8, "Te": 32.7}}, "ground_state": {"method": "r²SCAN+rVV10", "program": "our DFT code", "energy_above_hull_meV_per_atom": 94, "magnetic_order": "ferromagnetic", "kind_of_order_is_decided_in_this_method": false}, "notes_on_the_results": {"notes": ["The remaining notes are on the crystal's structure and ground state.", "The magnetic order is undecided, since the lowest states are too close to rank with confidence. DFT often gives a metal weak moments that the real one lacks, so this one's may not be real."]}, "run_times": {"this_property": ["Our DFT code, r²SCAN+rVV10 single point with Bader charges (10 atoms, 360 k-points, spin-polarised): 3.6 min on 16 vCPUs (AMD EPYC)."]}}